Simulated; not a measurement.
{"formula": "AgNbTeO6", "space_group": "P-31c", "property": "phonon spectrum", "method": {"name": "harmonic phonons by finite displacements in r²SCAN", "program": "Our DFT code for the forces and phonopy 4.13 for the interpolation, with our own scripts for the force constants and sums", "known_error": "In our tests of r²SCAN, 11 of 136 crystals with a measured structure had an imaginary mode, and in 7 crystals whose lowest mode was at 20i to 73i cm⁻¹, VASP's lay within 9 cm⁻¹ of it."}, "notes": ["The force constants are from frozen waves at 4 distinct wavevectors, on a superlattice that is at least 10 Å across.", "The LO–TO splitting is from Born charges and ε∞ found by perturbation theory in our DFT code with r²SCAN.", "The zone's boundary is listed only where a wave doubles the cell.", "A negative frequency is an imaginary one.", "The values leave out spin–orbit coupling.", "The remaining notes are on the crystal's structure and ground state.", "r²SCAN puts Cu's and Ag's filled d levels too high, so such a compound's gap is typically 0.8 to 1.5 eV too narrow, and can close."], "caution": "Some of these results are doubtful; see the notes after them.", "structure": {"cell": {"a": 5.298, "c": 10.131}, "sites": [["Ag", "2b", 0, 0, 0], ["Nb", "2c", "1/3", "2/3", 0.25], ["Te", "2d", "2/3", "1/3", 0.25], ["O", "12i", 0.0096, 0.3876, 0.6441]], "relaxed_in": "r²SCAN", "starting_structure": "a calculated one from the Alexandria database"}, "values": {"has_imaginary_modes": true, "most_imaginary_frequency_cm-1": -17, "most_imaginary_at": "M", "highest_frequency_cm-1": 721, "optical_frequencies_at_gamma_cm-1": [-17, 31, 31, 45, 68, 68, 78, 82, 82, 92, 92, 178, 178, 196, 196, 234, 247, 275, 288, 291, 291, 294, 294, 323, 323, 327, 327, 433, 433, 438, 438, 499, 499, 509, 509, 544, 547, 547, 549, 551, 551, 577, 635, 639, 651, 651, 652, 656, 656, 709, 712], "frequencies_at_zone_boundary_cm-1": {"M": [-17, 45, 58, 58, 63, 68, 70, 71, 75, 87, 91, 111, 175, 176, 178, 183, 220, 223, 227, 234, 243, 245, 264, 264, 279, 283, 319, 322, 356, 367, 435, 438, 476, 485, 486, 487, 538, 544, 555, 555, 566, 579, 580, 585, 614, 627, 655, 657, 662, 662, 662, 675, 711, 721], "A": [20, 20, 20, 20, 50, 50, 54, 54, 76, 76, 76, 76, 100, 100, 187, 187, 187, 187, 240, 240, 283, 283, 292, 292, 292, 292, 325, 325, 325, 325, 435, 435, 435, 435, 504, 504, 504, 504, 549, 549, 549, 549, 552, 552, 637, 637, 650, 650, 653, 653, 653, 653, 710, 710], "L": [30, 30, 53, 53, 66, 66, 73, 73, 84, 84, 101, 101, 174, 174, 180, 180, 223, 223, 230, 230, 244, 244, 263, 263, 282, 282, 320, 320, 362, 362, 436, 436, 480, 480, 486, 486, 544, 544, 559, 559, 563, 563, 581, 581, 625, 625, 654, 654, 664, 664, 669, 669, 715, 715]}, "dispersion_cm-1": {"(ζ, 0, 0)": {"ζ = 0": [-17, 0, 0, 0, 31, 31, 45, 68, 68, 78, 82, 86, 92, 92, 178, 178, 196, 196, 234, 247, 275, 288, 291, 294, 294, 311, 323, 327, 327, 350, 433, 438, 438, 484, 499, 499, 509, 542, 544, 547, 547, 549, 551, 577, 635, 639, 643, 651, 651, 652, 656, 698, 709, 712], "ζ = 1/4*": [-35, -20, 41, 50, 62, 66, 68, 72, 75, 81, 86, 95, 117, 126, 179, 190, 194, 209, 235, 246, 256, 271, 288, 289, 290, 292, 322, 325, 354, 358, 430, 434, 465, 485, 491, 499, 536, 537, 542, 547, 558, 572, 574, 575, 621, 633, 638, 647, 655, 656, 663, 689, 714, 719], "ζ = 1/2": [-17, 45, 58, 58, 63, 68, 70, 71, 75, 87, 91, 111, 175, 176, 178, 183, 220, 223, 227, 234, 243, 245, 264, 264, 279, 283, 319, 322, 356, 367, 435, 438, 476, 485, 486, 487, 538, 544, 555, 555, 566, 579, 580, 585, 614, 627, 655, 657, 662, 662, 662, 675, 711, 721]}, "(ζ, ζ, 0)": {"ζ = 0": [-17, 0, 0, 0, 31, 31, 45, 68, 68, 78, 82, 86, 92, 92, 178, 178, 196, 196, 234, 247, 275, 288, 291, 294, 294, 311, 323, 327, 327, 350, 433, 438, 438, 484, 499, 499, 509, 542, 544, 547, 547, 549, 551, 577, 635, 639, 643, 651, 651, 652, 656, 698, 709, 712], "ζ = 1/8*": [-24, -18, 36, 49, 49, 63, 72, 73, 73, 81, 87, 91, 107, 113, 181, 188, 192, 204, 237, 247, 260, 276, 286, 287, 300, 303, 316, 322, 354, 355, 430, 434, 462, 484, 494, 500, 530, 538, 538, 549, 559, 561, 573, 575, 627, 634, 637, 647, 653, 656, 663, 692, 714, 717], "ζ = 1/3*": [35, 35, 65, 65, 76, 76, 78, 78, 99, 99, 107, 108, 182, 183, 183, 192, 199, 199, 216, 216, 243, 243, 275, 275, 291, 291, 302, 307, 362, 370, 447, 447, 458, 460, 494, 503, 536, 536, 565, 568, 568, 573, 573, 575, 622, 622, 653, 653, 666, 671, 675, 675, 711, 711], "ζ = 1/2": [-17, 45, 58, 58, 63, 68, 70, 71, 75, 87, 91, 111, 175, 176, 178, 183, 220, 223, 227, 234, 243, 245, 264, 264, 279, 283, 319, 322, 356, 367, 435, 438, 476, 485, 486, 487, 538, 544, 555, 555, 566, 579, 580, 585, 614, 627, 655, 657, 662, 662, 662, 675, 711, 721]}, "(0, 0, ζ)": {"ζ = 0": [0, 0, 0, 31, 31, 45, 61, 68, 68, 78, 82, 82, 92, 102, 178, 178, 196, 196, 234, 247, 275, 288, 291, 291, 294, 294, 323, 323, 327, 327, 433, 433, 438, 438, 499, 499, 509, 509, 547, 547, 549, 551, 551, 555, 635, 639, 648, 651, 651, 652, 656, 656, 709, 712], "ζ = 1/4*": [11, 11, 26, 28, 28, 47, 59, 69, 71, 71, 80, 80, 96, 101, 180, 180, 193, 193, 236, 245, 278, 287, 291, 291, 293, 293, 323, 323, 327, 327, 434, 434, 437, 437, 501, 501, 507, 507, 548, 548, 550, 550, 550, 554, 636, 638, 649, 652, 652, 652, 655, 655, 709, 712], "ζ = 1/2": [20, 20, 20, 20, 50, 50, 54, 54, 76, 76, 76, 76, 100, 100, 187, 187, 187, 187, 240, 240, 283, 283, 292, 292, 292, 292, 325, 325, 325, 325, 435, 435, 435, 435, 504, 504, 504, 504, 549, 549, 549, 549, 552, 552, 637, 637, 650, 650, 653, 653, 653, 653, 710, 710]}}, "density_of_states": {"bin_width_cm-1": 40, "percent_of_modes": [2, 12, 7, 1, 6, 6, 7, 7, 3, 2, 3, 4, 4, 8, 7, 4, 10, 4, 0], "percent_imaginary": 1.6}, "mean_frequency_cm-1": null, "zero_point_energy_meV_per_atom": null, "vibrational_entropy_J_per_K_mol_atoms": null, "isochoric_heat_capacity_J_per_K_mol_atoms": null}, "ground_state": {"method": "r²SCAN", "program": "our DFT code", "energy_above_hull_meV_per_atom": 37, "magnetic_order": "none"}, "notes_on_the_results": {"notes": ["There are imaginary modes at 2 of the 4 wavevectors that were calculated. The lowest calculated mode is 17i cm⁻¹ at M. It has 46% of its kinetic energy on Ag and 46% on Nb. So the crystal would probably distort at 0 K, unless zero-point motion prevents it. Heat can make such a structure stable, which harmonic phonons can't show. The interpolation between the waves goes down to 35i cm⁻¹, which may be its own error.", "The optical frequencies at Γ are without the shift of the longitudinal modes, which takes none above the highest.", "The sums over the modes don't count as values, since they need every mode to be real. With every imaginary mode, which is 1.6% of all, taken as a real one of the same size, the sums over the zone give a mean frequency of 356 cm⁻¹, a zero-point energy of 66.2 meV per atom, and at 298 K an entropy of 22.9 and a heat capacity of 18.8 J/(K·mol of atoms). The lowest gap in the spectrum runs from 370 to 429 cm⁻¹.", "The dispersion's lines are in the reciprocal axes of the conventional cell, and run from Γ up to the wave that doubles the primitive cell. A point with * is interpolated, which is least sure for the lowest branches, and can make a real mode imaginary. At ζ = 0 the longitudinal modes have their shift for that direction. A mode with * that lies below the lowest calculated one may be the interpolation's own error. Here the interpolation may well make the lowest modes too soft."]}, "run_times": {"this_property": ["Our DFT code, r²SCAN single point (18 atoms, 256 k-points): 22 s on 4 vCPUs (AMD EPYC).", "Our DFT code, r²SCAN single point, 47 runs: from 19 s (18 atoms, 256 k-points) to 68 s (36 atoms, 128 k-points) on 16 vCPUs (AMD EPYC), summing to 36 min.", "Our DFT code, r²SCAN DFPT permittivity and Born charges with their ground state (18 atoms, 108 k-points, further k-points of its own for the field's response): 37 s on 16 vCPUs (AMD EPYC).", "phonopy, phonon spectrum and thermal properties from given force constants (18 atoms): 12 s on 4 vCPUs (Intel Xeon).", "phonopy, phonon density of states from given force constants (18 atoms): 5 s on 4 vCPUs (Intel Xeon).", "phonopy, phonon dispersion from given force constants (18 atoms): 1 s on 4 vCPUs (Intel Xeon).", "Together these used 9.7 vCPU-hours."]}}